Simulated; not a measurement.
{"formula": "CsNaThBr6", "space_group": "P-31c", "property": "Bader charges", "method": {"name": "r²SCAN+rVV10, with Bader's analysis of the density", "program": "our DFT code", "known_error": "In our tests on over 100 crystals, our DFT code's and VASP's mean charges of an element differed by 0.01 e in the median, and by about 0.3 e at most, in perchlorates, where our DFT code's match a calculation with all the electrons."}, "notes": ["A Bader charge is not an oxidation state: in a salt it's usually smaller, and in an alloy it also counts how the atoms share the space.", "Our own script averages the atoms' charges, and gives any maximum of the density on a bond between two like atoms of a non-metal or metalloid to those atoms.", "The values leave out spin–orbit coupling.", "The remaining notes are on the crystal's structure and ground state.", "The gap of a halide in r²SCAN+rVV10 is typically 25 to 35% too narrow, by our tests.", "With spin–orbit coupling a gap in r²SCAN+rVV10 is usually too narrow, so it needn't be nearer the real one than the gap without."], "values": {"mean_charges_e": {"Cs": 0.87, "Na": 0.88, "Th": 2.47, "Br": -0.7}, "mean_basin_volumes_Å3": {"Cs": 40.6, "Na": 9.5, "Th": 21.4, "Br": 44.8}}, "structure": {"cell": {"a": 7.54, "c": 15.136}, "sites": [["Cs", "2b", 0, 0, 0], ["Na", "2c", "1/3", "2/3", 0.25], ["Th", "2d", "2/3", "1/3", 0.25], ["Br", "12i", 0.0089, 0.3834, 0.6397]], "relaxed_in": "r²SCAN+rVV10", "starting_structure": "a calculated one from the Alexandria database"}, "ground_state": {"method": "r²SCAN+rVV10", "program": "our DFT code", "energy_above_hull_meV_per_atom": 52, "magnetic_order": "none"}, "notes_on_the_results": {"notes": ["The basins leave out 9% of the cell, where the density is under 0.001 electrons per bohr³."]}, "run_times": {"this_property": ["Our DFT code, r²SCAN+rVV10 single point with Bader charges (18 atoms, 75 k-points): 15 s on 16 vCPUs (Intel Xeon)."]}}